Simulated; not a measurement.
{"formula": "Al2S2IBr", "space_group": "Cm", "property": "relaxed structure and formation energy", "method": {"name": "r²SCAN+rVV10", "program": "dft", "known_error": "On crystals of molecules or chains in our tests, it missed measured formation enthalpies by 0.07 eV per atom and volumes by 3% on average. Its competing phases and elements may have used any of our builds. Put on one zero, their energies agreed within 0.13 meV per atom in nine of ten, but about one magnetic run in fifty ended in another state."}, "notes": ["A learned potential took the relaxation's first steps, and DFT finished it. No distortion of lower symmetry was looked for, except any that an order of spins or orbitals brings, so the crystal may be unstable against one.", "The values with spin–orbit coupling rest on a further run, with no atom moved. All the others leave it out.", "The hull is built from a list of measured and predicted phases of these elements, in the same method. Most of those were relaxed by a learned potential and then loosely by DFT, which in a few left the potential's cell as it was.", "A label such as Al1 counts that element's sites, in the structure's order.", "Our list of phases has no other structure of this formula, so none was compared.", "The gap in r²SCAN+rVV10 is typically 20 to 30% too narrow, by our tests."], "values": {"formation_energy_eV_per_atom": -1.116, "energy_above_hull_meV_per_atom": 35, "cohesive_energy_eV_per_atom": 3.88, "band_gap_eV": 2.26, "gap_is_direct": true, "least_direct_gap_eV": 2.26, "density_g_per_cm3": 3.19, "volume_Å3_per_atom": 28.22, "magnetic_order": "none", "formation_energy_with_spin_orbit_eV_per_atom": -1.111, "band_gap_with_spin_orbit_eV": 2.19, "least_direct_gap_with_spin_orbit_eV": 2.21, "dimensions_of_bonding": 1, "is_polar": true, "nearest_neighbours_Å": {"Al–Br": 2.26, "Al–S": 2.31, "Al–I": 2.47}, "neighbours": {"Al1": "1 Br at 2.26 Å and 3 S (2 at 2.31 and 1 at 2.32 Å) [AlBrS₃ tetrahedron, angles 96 to 117°]", "Al2": "3 S at 2.31 Å and 1 I at 2.47 Å [AlS₃I tetrahedron, angles 97 to 117°]", "S1": "3 Al at 2.31 Å", "S2": "3 Al (2 at 2.31 and 1 at 2.32 Å)", "I": "1 Al at 2.47 Å", "Br": "1 Al at 2.26 Å"}, "shortest_distances_of_other_pairs_Å": {"Al–Al": 3.07}, "lowest_mixture_of_other_formulas": [{"formula": "AlSBr", "space_group": "Pca2_1", "share_of_atoms": 0.5, "formation_energy_eV_per_atom": -1.262, "structure_is_from": "Alexandria"}, {"formula": "AlSI", "space_group": "Pca2_1", "share_of_atoms": 0.5, "formation_energy_eV_per_atom": -1.04, "structure_is_from": "Alexandria"}], "energy_above_that_mixture_meV_per_atom": 35}, "structure": {"cell": {"a": 14.27, "b": 3.761, "c": 6.837, "beta": 112.67}, "sites": [["Al", "2a", 0, 0, 0], ["Al", "2a", 0.3523, 0, 0.0949], ["S", "2a", 0.5274, 0, 0.21], ["S", "2a", 0.824, 0, 0.8848], ["I", "2a", 0.2831, 0, 0.3744], ["Br", "2a", 0.0667, 0, 0.7498]], "relaxed_in": "r²SCAN+rVV10", "before_relaxation": {"source": "a calculated one from the Open Quantum Materials Database", "space_group": "Cm", "cell": {"a": 15.09, "b": 3.781, "c": 7.135, "beta": 100.56}, "sites": [["Al", "2a", 0, 0, 0], ["Al", "2a", 0.3551, 0, 0.1037], ["S", "2a", 0.5114, 0, 0.1931], ["S", "2a", 0.8439, 0, 0.9096], ["I", "2a", 0.2626, 0, 0.357], ["Br", "2a", 0.0842, 0, 0.7686]]}}, "notes_on_the_results": {"notes": ["Through its 3 S and 1 Br, Al1 shares edges with 2 Al, and corners with 2 Al (Al–S–Al 109°). Through its 3 S and 1 I, Al2 shares edges with 2 Al, and corners with 2 Al (Al–S–Al 109°).", "The strongest bonds, judged by their lengths, form chains, and the shortest contact between those is S–I at 3.81 Å.", "The formation energy is relative to fcc Al, orthorhombic S₈, solid I₂ and solid Br₂.", "No moments survive from a start with parallel spins.", "The band gap is direct, at the zone-boundary point k = (1, 0, 0). The conduction bands are as low at a point near k = (0.5, 0, 0.07), to within 0.01 eV. Here k is in the reciprocal axes of the conventional cell."]}, "run_times": {"relaxation_and_ground_state": ["The learned potential PET-MAD, first guess at the structure, which DFT may not use (6 atoms): 9 s on 4 vCPUs (AMD EPYC).", "r²SCAN+rVV10 single point, 2 runs (6 atoms): 4 s (36 k-points) and 12 s (60 k-points, spin-polarised) on 4 vCPUs (Intel Xeon).", "r²SCAN+rVV10 relaxation, 2 runs (6 atoms, 60 k-points): 10 s (2 steps) and 24 s (10 steps) on 4 vCPUs (Intel Xeon).", "r²SCAN+rVV10 relaxation (6 atoms, 240 k-points, 2 steps): 3 s on 16 vCPUs (AMD EPYC).", "r²SCAN+rVV10 single point with band energies, 3 runs (6 atoms, 60 k-points): from 9 s (bands at 22 k-points) to 18 s (bands at 112 k-points) on 4 vCPUs (Intel Xeon), summing to 39 s.", "r²SCAN+rVV10+SOC single point with band energies (6 atoms, 36 k-points, bands at 11 k-points): 5 s on 16 vCPUs (AMD EPYC).", "Together these used 8.7 vCPU-minutes."]}}